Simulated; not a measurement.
{"formula": "CsCuZnS2", "space_group": "Cmme", "property": "spin–orbit splittings at the band edges", "method": {"name": "r²SCAN with spin–orbit coupling", "program": "dft", "known_error": "In our tests on 11 semiconductors with no atom heavier than tellurium, r²SCAN's split-off energies were typically 5% under the measured ones (in Carrier and Wei, arXiv:cond-mat/0403409), while its gaps are usually too narrow, and its spin splittings have had only one test against measurement (Sakano et al., arXiv:1205.3005)."}, "notes": ["The bands, and so the gap, were made self-consistent with spin–orbit coupling, with no atom moved.", "The crystal has an inversion, which with time reversal keeps every level twofold, so no band's spins are split.", "Coordinates of k are in the reciprocal axes of the conventional cell.", "The remaining notes are on the crystal's structure and ground state.", "r²SCAN+rVV10 puts Cu's and Ag's filled d levels too high, so such a compound's gap is typically 0.6 to 1.1 eV too narrow, and can close."], "values": {"r²SCAN_gap_without_the_coupling_eV": 2.3, "r²SCAN_gap_with_the_coupling_eV": 2.29, "valence_top_at": "zone-boundary point k = (0, 0, 0.5)", "conduction_bottom_at": "zone-boundary point k = (0, 1, 0)", "valence_spin_splitting_meV": 0, "valence_spin_splitting_coefficient_α_eV_Å": 0, "conduction_spin_splitting_meV": 0, "conduction_spin_splitting_coefficient_α_eV_Å": 0}, "structure": {"cell": {"a": 5.965, "b": 13.583, "c": 5.93}, "sites": [["Cs", "4g", 0, 0.25, 0.2352], ["Cu", "4c", 0, 0, 0], ["Zn", "4b", 0.25, 0, 0.5], ["S", "8m", 0, 0.0977, 0.7155]], "relaxed_in": "r²SCAN+rVV10", "starting_structure": "a calculated one from the Alexandria database"}, "ground_state": {"method": "r²SCAN+rVV10", "program": "dft", "energy_above_hull_meV_per_atom": 6, "magnetic_order": "none"}, "notes_on_the_results": {"notes": ["Without the coupling, neither edge is a threefold level that lies clear of the other bands, so no split-off energy is given."]}, "run_times": {"this_property": ["r²SCAN single point, 2 runs (10 atoms): 8 s (36 k-points) and 17 s (160 k-points) on 4 vCPUs (Intel Xeon).", "r²SCAN single point with band energies, 2 runs (10 atoms, 36 k-points): 14 s (bands at 15 k-points) and 17 s (bands at 63 k-points) on 4 vCPUs (Intel Xeon).", "r²SCAN+SOC single point with band energies (10 atoms, 36 k-points, with a search for the band edges over many further k-points): 13 s on 16 vCPUs (Intel Xeon).", "Together these used 7.2 vCPU-minutes."]}}